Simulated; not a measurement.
{"formula": "Ca2NpVO6", "space_group": "P2_1/c", "property": "relaxed structure and formation energy", "method": {"name": "r²SCAN+U (U = 1 eV on Np and 1 eV on V)", "program": "dft", "known_error": "On 18 oxides and halides of Np and Pu in our tests, each left out of the fit of its elements' energies, it missed measured formation enthalpies by 0.04 eV per atom on average, but, partly against estimated enthalpies, it put some halides 0.05 to 0.27 too low."}, "notes": ["A learned potential took the relaxation's first steps, and DFT finished it. No distortion of lower symmetry was looked for, except any that an order of spins or orbitals brings, so the crystal may be unstable against one.", "The values with spin–orbit coupling rest on a further run, with no atom moved and the spins started along c. All the others leave it out.", "The hull is built from a list of measured and predicted phases of these elements, in the same method. Most of those were relaxed by a learned potential and then loosely by DFT, which in a few left the potential's cell as it was.", "The energies of the metals with a U, and of O₂, F₂ and Cl₂, each have a shift that is fitted to measured formation enthalpies.", "A label such as O1 counts that element's sites, in the structure's order.", "The formation energy is relative to fcc Ca, Np's fitted energy, V's fitted energy and O₂'s fitted energy.", "Our list of phases has no other structure of this formula, so none was compared.", "The moments on neptunium are the spins alone, without the orbital moment, which opposes the spin and is usually as large or larger. The real moments on neptunium, and their order, may be quite different, or they may vanish.", "Neptunium has no stable isotope, so this crystal is radioactive.", "The formation energy isn't corrected for spin–orbit coupling.", "In our tests on oxides, the gap in r²SCAN with a U missed measured ones by 0.5 eV on average, and was about as often too wide as too narrow.", "r²SCAN+U can choose the wrong magnetic order, or give one to a crystal that really has none."], "caution": "Some of these results are doubtful; see the notes after them.", "values": {"formation_energy_eV_per_atom": -3.144, "energy_above_hull_meV_per_atom": 87, "band_gap_eV": 0.93, "gap_is_direct": false, "least_direct_gap_eV": 1.05, "density_g_per_cm3": 6.09, "volume_Å3_per_atom": 12.66, "magnetic_order": "ferromagnetic", "kind_of_order_is_decided_in_this_method": true, "net_moment_μB_per_formula_unit": 4.0, "band_gap_with_spin_orbit_eV": 0.92, "dimensions_of_bonding": 3, "is_polar": false, "nearest_neighbours_Å": {"V–O": 2.0, "Np–O": 2.08, "Ca–O": 2.34}, "neighbours": {"Ca": "8 O at 2.34 to 2.84 Å [1 more O at 3.33 Å]", "Np": "6 O (2 at 2.08, 2 at 2.17 and 2 at 2.18 Å) [NpO₆ octahedron, angles 87 to 93°]", "V": "6 O (2 at 2.00, 2 at 2.01 and 2 at 2.08 Å) [VO₆ octahedron]", "O1": "1 V at 2.01 Å, 1 Np at 2.17 Å and 2 Ca at 2.34 and 2.42 Å", "O2": "1 V at 2.08 Å, 1 Np at 2.08 Å and 3 Ca (1 at 2.36, 1 at 2.64 and 1 at 2.84 Å)", "O3": "1 V at 2.00 Å, 1 Np at 2.18 Å and 3 Ca (1 at 2.35, 1 at 2.63 and 1 at 2.84 Å)"}, "shortest_distances_of_other_pairs_Å": {"Ca–V": 3.25, "Ca–Np": 3.25, "Ca–Ca": 3.88, "Np–V": 3.98}, "lowest_mixture_of_other_formulas": [{"formula": "Ca5V3O12", "space_group": "Pnma", "share_of_atoms": 0.4, "formation_energy_eV_per_atom": -3.032, "structure_is_from": "the Materials Project"}, {"formula": "NpO2", "space_group": "Fm-3m", "share_of_atoms": 0.3, "formation_energy_eV_per_atom": -3.662, "structure_is_from": "the Materials Project"}, {"formula": "CaO", "space_group": "Fm-3m", "share_of_atoms": 0.16, "formation_energy_eV_per_atom": -3.293, "structure_is_from": "the Materials Project"}, {"formula": "CaV2O4", "space_group": "P2_1/c", "share_of_atoms": 0.14, "formation_energy_eV_per_atom": -2.81, "structure_is_from": "the Materials Project"}], "energy_above_that_mixture_meV_per_atom": 87}, "structure": {"cell": {"a": 5.559, "b": 5.728, "c": 9.676, "beta": 124.73}, "sites": [["Ca", "4e", 0.2653, 0.0516, 0.7508], ["Np", "2a", 0, 0, 0], ["V", "2d", 0.5, 0, 0.5], ["O", "4e", 0.1556, 0.0422, 0.2612], ["O", "4e", 0.2534, 0.7015, 0.0544], ["O", "4e", 0.3721, 0.2129, 0.0583]], "relaxed_in": "r²SCAN+U (U = 1 eV on Np and 1 eV on V)", "before_relaxation": {"source": "a calculated one from the Alexandria database", "space_group": "P2_1/c", "cell": {"a": 5.588, "b": 5.822, "c": 9.749, "beta": 124.7}, "sites": [["Ca", "4e", 0.2625, 0.0542, 0.7485], ["Np", "2a", 0, 0, 0], ["V", "2d", 0.5, 0, 0.5], ["O", "4e", 0.1526, 0.0395, 0.2581], ["O", "4e", 0.2599, 0.6933, 0.0541], ["O", "4e", 0.3572, 0.1993, 0.0559]]}}, "notes_on_the_results": {"notes": ["Through its 8 O, Ca shares faces with 1 Np and 1 V, edges with 4 Ca, 2 Np and 2 V, and corners with 6 Ca, 1 Np and 1 V. Through its 6 O, Np shares faces with 2 Ca, edges with 4 Ca, and corners with 2 Ca and 6 V. Through its 6 O, V shares faces with 2 Ca, edges with 4 Ca, and corners with 2 Ca and 6 Np.", "Occupations of the f and d shells' natural orbitals, out of 1 for each spin, with U = 1 eV on Np and 1 eV on V: Np, majority 0.99 × 2, 0.35, 0.26, 0.19, 0.12 × 2 and minority 0.19, 0.16 × 2, 0.08, 0.07, 0.05, 0.00; V, majority 0.95, 0.94, 0.29, 0.22, 0.16 and minority 0.24, 0.20, 0.11, 0.08, 0.07. These 5f orbitals are found without spin–orbit coupling, which would mix them, so the real states are combinations of them.", "The electrons with a U may settle in several states, and this is the lowest that a search found in this cell.", "The band gap is indirect, from the zone-boundary point k = (0.5, 0.5, −0.5) to the zone-boundary point k = (0, 0.5, 0.5). Both edges of the gap belong to the majority spin. The least direct gap within one spin lies at the zone-boundary point k = (0.5, 0, 0). Here k is in the reciprocal axes of the conventional cell."]}, "run_times": {"relaxation_and_ground_state": ["The learned potential PET-OMat, first guess at the structure, which DFT may not use (20 atoms): 10 s on 4 vCPUs (AMD EPYC).", "r²SCAN+U single point, 12 runs (20 atoms): from 25 s (24 k-points, spin-polarised, light settings) to 2.2 min (36 k-points, spin-polarised) on 4 vCPUs (Intel Xeon), summing to 10 min.", "r²SCAN+U single point, 18 runs (spin-polarised): from 24 s (40 atoms, 12 k-points, light settings) to 2.9 min (40 atoms, 80 k-points) on 16 vCPUs, summing to 18 min.", "r²SCAN+U search for the lowest filling of the orbitals, 2 runs (20 atoms, 12 k-points, spin-polarised, light settings): 33 s to 1.7 min each on 4 vCPUs (Intel Xeon).", "r²SCAN+U relaxation, 4 runs (spin-polarised): from 70 s (20 atoms, 72 k-points, 2 steps) to 9.3 min (40 atoms, 80 k-points, 6 steps) on 16 vCPUs (Intel Xeon), summing to 20 min.", "r²SCAN+U single point with band energies, 4 runs (20 atoms, spin-polarised): from 39 s (60 k-points, bands at 15 k-points) to 2.5 min (160 k-points, bands at 49 k-points) on 16 vCPUs, summing to 5.2 min.", "r²SCAN+U+SOC single point with band energies (20 atoms, 60 k-points, bands at 15 k-points): 5.9 min on 16 vCPUs (Intel Xeon).", "Together these used 14 vCPU-hours."]}}